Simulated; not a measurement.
{"formula": "CaEu(OH)2I2", "space_group": "Cm", "property": "magnetic ordering temperature, exchange couplings and magnons", "method": {"name": "r²SCAN+U (U = 5.4 eV on Eu) linear response, with a classical Monte Carlo", "program": "The DFT code and UppASD 6.0.2", "known_error": "It gave 0.5 to 2.9 times the measured one, and came within a quarter for none."}, "notes": ["These values belong to the calculated collinear order, which may well not be the real one, and another order would have others.", "The spins are turned slightly, with all the electrons free to relax, and the energy is mapped on E = −Σ J e·e over pairs of unit vectors, so a positive J favours parallel spins.", "The Curie–Weiss temperature is much rougher than an ordering temperature, and can have the wrong sign where couplings compete.", "A coupling's neighbours are the number of such pairs that an atom of its first site has, on average.", "With the same couplings, quantum spins S would have mean-field and Curie–Weiss temperatures (S + 1)/S times as large as these classical ones.", "The model leaves out the spins' dipolar energy, which matters where they order at a few kelvin.", "With a U the couplings and magnons may still be too strong. Classical spins order too low, which can hide that in the temperature.", "The values leave out spin–orbit coupling.", "The remaining notes are on the crystal's structure and ground state.", "r²SCAN can make the volume of a compound of divalent Eu 5% too small.", "r²SCAN puts europium's filled 4f states too high, so the real gap may be much wider than r²SCAN's.", "With spin–orbit coupling a gap in r²SCAN is usually too narrow, so it needn't be nearer the real one than the gap without.", "r²SCAN can choose the wrong magnetic order, or give one to a crystal that really has none."], "caution": "The crystal's structure or ground state is in some doubt; see the notes after the results.", "values": {"curie_temperature_K": 1.3, "mean_field_temperature_K": 1.8, "curie_weiss_temperature_K": 1.8, "model_keeps_the_order": true, "magnon_bandwidth_meV": 0.21, "spin_wave_stiffness_meV_Å2": 0.68, "exchange_stiffness_pJ_per_m": 0.01, "mean_spins_with_what_they_induce_μB": {"Eu": 7.0}, "chief_couplings": [{"pair": "Eu–Eu", "distance_Å": 4.25, "neighbours": 2, "J_meV": 0.09}, {"pair": "Eu–Eu", "distance_Å": 6.36, "neighbours": 4, "J_meV": 0.05}, {"pair": "Eu–Eu", "distance_Å": 7.33, "neighbours": 2, "J_meV": 0.03}]}, "structure": {"cell": {"a": 11.996, "b": 4.248, "c": 7.327, "beta": 108.67}, "sites": [["Ca", "2a", 0, 0, 0], ["Eu", "2a", 0.4088, 0, 0.565], ["O", "2a", 0.5437, 0, 0.9033], ["O", "2a", 0.8674, 0, 0.6937], ["H", "2a", 0.6272, 0, 0.922], ["H", "2a", 0.7856, 0, 0.6862], ["I", "2a", 0.1049, 0, 0.4698], ["I", "2a", 0.3044, 0, 0.0837]], "relaxed_in": "r²SCAN", "starting_structure": "a calculated one from the Open Quantum Materials Database"}, "ground_state": {"method": "r²SCAN", "program": "dft", "energy_above_hull_meV_per_atom": 4, "magnetic_order": "ferromagnetic", "kind_of_order_is_decided_in_this_method": false}, "notes_on_the_results": {"notes": ["Europium's couplings are weak, so they can be sensitive to the PAW data, to the U, and to the orbitals on which that acts, which here are orthogonalised pseudo-atomic ones.", "In this calculation it is an insulator.", "All of one atom's couplings add up to: Eu +0.46 meV. The model fades them out between 7 and 14 Å, and each sum is of the faded ones, though the chief couplings are given whole.", "In the model this order is stable against every small turn, so no spiral, canting or other order lies lower.", "The magnons are from linear spin-wave theory without anisotropy. Their stiffness is the geometric mean of three principal values that run from 0.46 to 1.2 meV Å².", "The response is on a k-mesh of 108 points, with a smearing of 0.05 eV.", "The remaining notes are on the crystal's structure and ground state.", "The magnetic order is undecided, since the lowest states are too close to rank with confidence.", "The gap depends on the order: in r²SCAN and on the same k-points, another state, with opposed spins and no net moment, has a gap that is 0.08 eV wider."]}, "run_times": {"this_property": ["r²SCAN+U single point (8 atoms, 100 k-points, spin-polarised, light settings): 21 s on 4 vCPUs (Intel Xeon).", "r²SCAN+U single point with exchange couplings (8 atoms, 108 k-points, spin-polarised): 8.2 min on 4 vCPUs (Intel Xeon).", "UppASD, classical Heisenberg Monte Carlo temperature scan with the model's ground state and spin waves (1 spin and 30 couplings per cell, supercells of some thousands of spins): 78 s on 2 vCPUs (AMD EPYC).", "Together these used 37 vCPU-minutes."]}}